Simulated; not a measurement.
{"series": "Zr on Sc's site in different crystals", "what_changes": "the host, in order of its band gap", "about": "These values are gathered from the members' own records, and the series may have further members that aren't given here. A pair of members is compared in the methods that have both. The methods disagree on it if two put it in opposite orders, each by more than any stated margin, and it's otherwise too close to tell if one is within that margin. Signs are counted likewise. A percentage is null where the mean size is within the margin. Agreement between methods doesn't show that they're right.", "quantities": [{"quantity": "the donor level, at which it stops being positive, in eV below the conduction-band bottom", "methods_and_checks": ["Each member is one guest atom in a supercell at one k-point, corrected for the cell's size, and usually by a larger cell in r²SCAN, which in narrow gaps has four. With VASP its structures were searched for in PBEsol and relaxed in r²SCAN, with rVV10 where that is named. The hybrids HSE06 and DD-RSH-CAM, in our DFT code, start mainly from those and from each other's, and r²SCAN's levels are set against HSE06's band edges, so the three aren't independent. Spin–orbit coupling is left out. Where an element has several sites, members may be on different ones. A value that isn't settled is left out, and the members' own records have further doubts. On 104 measured levels r²SCAN was 14% of the gap off on average, which passed our mark. It missed on 3d metals on a site and in Ge. On 105 measured levels HSE06 was 13% of the gap off on average, which passed our mark. It missed on 3d metals on a site, on interstitials and in Ge. On 98 measured levels DD-RSH-CAM was 16% of the gap off on average, which passed our mark. It missed on 3d metals on a site, on interstitials, in Ge, on single acceptors, on interstitial hydrogen and on 3d metals. The tests of the method as it's run here weren't blind: the calculation, and our rules for which values count, were refined after results on those cases had been seen, though nothing was fitted to them. In earlier blind tests against measurement, all three passed our mark on hydrogen and missed it on single donors, and r²SCAN passed it on 3d metals and missed it on single acceptors. A level in the gap is never negative, so the tally of signs says nothing here."], "members": [{"member": "Sc2O3 (Ia-3)", "note": "It rests on a trapped carrier's orbital in r²SCAN.", "r²SCAN": 0.78, "HSE06": 0.63, "DD-RSH-CAM": 1.31}, {"member": "ScAl7N8 (Cm)", "note": "It isn't settled in r²SCAN.", "HSE06": 0.55, "DD-RSH-CAM": 0.65}], "agreement": {"margin": 0.05, "all methods": {"on_each_member's_sign": {"agree": 2, "disagree": 0}, "on_each_pair's_order": {"agree": 1, "disagree": 0}}, "DD-RSH-CAM against HSE06": {"on_each_member's_sign": {"agree": 2, "disagree": 0}, "on_each_pair's_order": {"agree": 1, "disagree": 0}, "mean_difference": 0.39, "mean_absolute_difference_as_percent_of_the_mean_size": 66.1, "mean_absolute_difference_in_changes_between_members_as_percent_of_their_mean_size": 725.0}}}, {"quantity": "the acceptor level, at which it turns negative, in eV above the valence-band top", "methods_and_checks": ["Each member is one guest atom in a supercell at one k-point, corrected for the cell's size, and usually by a larger cell in r²SCAN, which in narrow gaps has four. With VASP its structures were searched for in PBEsol and relaxed in r²SCAN, with rVV10 where that is named. The hybrids HSE06 and DD-RSH-CAM, in our DFT code, start mainly from those and from each other's, and r²SCAN's levels are set against HSE06's band edges, so the three aren't independent. Spin–orbit coupling is left out. Where an element has several sites, members may be on different ones. A value that isn't settled is left out, and the members' own records have further doubts. On 104 measured levels r²SCAN was 14% of the gap off on average, which passed our mark. It missed on 3d metals on a site and in Ge. On 105 measured levels HSE06 was 13% of the gap off on average, which passed our mark. It missed on 3d metals on a site, on interstitials and in Ge. On 98 measured levels DD-RSH-CAM was 16% of the gap off on average, which passed our mark. It missed on 3d metals on a site, on interstitials, in Ge, on single acceptors, on interstitial hydrogen and on 3d metals. The tests of the method as it's run here weren't blind: the calculation, and our rules for which values count, were refined after results on those cases had been seen, though nothing was fitted to them. In earlier blind tests against measurement, all three passed our mark on hydrogen and missed it on single donors, and r²SCAN passed it on 3d metals and missed it on single acceptors. A level in the gap is never negative, so the tally of signs says nothing here."], "members": [{"member": "Sc2O3 (Ia-3)", "note": "It isn't settled in r²SCAN.", "HSE06": 5.26, "DD-RSH-CAM": 6.26}, {"member": "ScAl7N8 (Cm)", "note": "None is counted, though there may be one, in r²SCAN and HSE06.", "DD-RSH-CAM": 6.0}]}, {"quantity": "formation energy from the elements at 0 K, with the Fermi level in mid-gap, in eV", "methods_and_checks": ["The guest comes from its element at 0 K, and any atom that it replaces returns to its own, so no compound limits their chemical potentials. The Fermi level is in the middle of HSE06's gap, and each method has its own lowest charge there. The elements have r²SCAN's structures and magnetic orders in each method, but for weak moments and moves worth under 0.05 eV, and any change that r²SCAN found in a larger supercell is added in each. Unless it's noted otherwise, the r²SCAN and rev-vdW-DF2 values are VASP's, shifted by our DFT code's difference from it on single points in r²SCAN. The HSE06 value comes from the same code and supercells as its levels, with no dispersion forces. The rev-vdW-DF2 value comes from single points in VASP on r²SCAN's structures and spins, at each charge within 0.5 eV of the lowest in r²SCAN. HSE06's and rev-vdW-DF2's formation energies haven't been checked against measurements."], "members": [{"member": "Sc2O3 (Ia-3)", "note": "HSE06's value rests on elemental Sc and Zr, and a hybrid is poorly suited to a metal with partly filled d bands.", "r²SCAN": -0.22, "HSE06": -0.25, "rev-vdW-DF2": -0.01}, {"member": "ScAl7N8 (Cm)", "note": "HSE06's value rests on elemental Sc and Zr, and a hybrid is poorly suited to a metal with partly filled d bands.", "r²SCAN": 0.48, "HSE06": 0.55, "rev-vdW-DF2": 0.65}], "agreement": {"margin": 0.1, "all methods": {"on_each_member's_sign": {"agree": 1, "disagree": 0, "too_close_to_tell": 1}, "on_each_pair's_order": {"agree": 1, "disagree": 0}}, "HSE06 against r²SCAN": {"on_each_member's_sign": {"agree": 2, "disagree": 0}, "on_each_pair's_order": {"agree": 1, "disagree": 0}, "mean_difference": 0.02, "mean_absolute_difference_as_percent_of_the_mean_size": 14.3, "mean_absolute_difference_in_changes_between_members_as_percent_of_their_mean_size": 14.3}, "rev-vdW-DF2 against r²SCAN": {"on_each_member's_sign": {"agree": 1, "disagree": 0, "too_close_to_tell": 1}, "on_each_pair's_order": {"agree": 1, "disagree": 0}, "mean_difference": 0.19, "mean_absolute_difference_as_percent_of_the_mean_size": 54.3, "mean_absolute_difference_in_changes_between_members_as_percent_of_their_mean_size": 5.7}}}]}